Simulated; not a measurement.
{"formula": "Sr2GdRuO6", "space_group": "I4/m", "property": "magnetic ground state among collinear orders", "method": {"name": "r²SCAN", "program": "dft", "known_error": "On compounds whose moments are Gd's in our tests, it told rightly whether a magnet has a net moment or is an antiferromagnet in 74 of 88, and gave a net moment to 14 of the 68 antiferromagnets. Its competing phases and elements may have used any of our builds. Put on one zero, their energies agreed within 0.13 meV per atom in nine of ten, but about one magnetic run in fifty ended in another state."}, "notes": ["The moments are spins alone, and a site's is that within a sphere whose radius is about 0.4 of its atom's shortest bond. That holds only a third to three quarters of a 4d or 5d ion's spin.", "A label such as O1 counts that element's sites, in the structure's order.", "A real form can lie above another if it is made at high pressure or temperature. DFT can also misrank two forms, as r²SCAN puts rutile above anatase, and hcp Co above bcc."], "caution": "Some of these results are doubtful; see the notes after them.", "values": {"magnetic_order": "antiferromagnetic", "kind_of_order_is_decided_in_this_method": true, "net_moment_μB_per_formula_unit": 0.0, "site_moments_μB": {"Gd": [6.8, -6.8], "Ru": [1.59, -1.59], "O1": [0.08, -0.08], "O2": [0.11, -0.11]}, "list_of_orders": [{"order": "the ground state's order (spins opposed in none of the Ru–Ru pairs at 5.78 Å, all at 5.85 Å, all of the Gd–Ru pairs at 4.09 Å and none at 4.18 Å)", "energy_meV_per_magnetic_atom": -41}, {"order": "spins opposed in all of the Ru–Ru pairs at 5.78 Å, half at 5.85 Å, half of the Gd–Ru pairs at 4.09 Å and all at 4.18 Å", "energy_meV_per_magnetic_atom": -41}, {"order": "Gd opposed to Ru (spins opposed in none of the Ru–Ru pairs at 5.78 Å, none at 5.85 Å, all of the Gd–Ru pairs at 4.09 Å and all at 4.18 Å)", "energy_meV_per_magnetic_atom": -34}, {"order": "parallel spins", "energy_meV_per_magnetic_atom": 0}]}, "structure": {"cell": {"a": 5.773, "c": 8.365}, "sites": [["Sr", "4d", 0, 0.5, 0.25], ["Gd", "2a", 0, 0, 0], ["Ru", "2b", 0, 0, 0.5], ["O", "4e", 0, 0, 0.2665], ["O", "8h", 0.2095, 0.3278, 0]], "relaxed_in": "r²SCAN", "starting_structure": "a calculated one from the Materials Project"}, "ground_state": {"method": "r²SCAN", "program": "dft", "energy_above_hull_meV_per_atom": 12}, "notes_on_the_results": {"notes": ["By their coarse meshes of k-points, the list's energies can be several meV off.", "The crystal lies 12 meV per atom above another structure of this formula, one from the Materials Project in space group P2_1/c.", "Ru spins are parallel out to 5.77 Å, and opposed in all of the Ru–Ru pairs at 5.84 Å and in none at 8.16 Å. Gd spins are parallel out to 5.77 Å, and opposed in all of the Gd–Gd pairs at 5.84 Å and in none at 8.16 Å. The spins form alternating (100) layers, 2.9 Å apart.", "This is the lowest state found from seven collinear starts. The list's distances and energies, per Gd or Ru atom, are from rougher runs with fewer k-points, on the structure relaxed from parallel spins. With the two compared states relaxed and with the full k-points, this state lies 42 meV per Gd or Ru atom below parallel spins. The list leaves out further states, from −32 up.", "Without a U, the gap in r²SCAN of a compound with moments on an open d shell can be several times too narrow.", "The ground state leaves out spin–orbit coupling, which is strong on Ru, and can change or remove the moments, and with them the order and any gap."]}}